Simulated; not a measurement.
{"material": "amorphous SiO₂/largely crystalline HfO₂ with an oxide layer of 75% Al and 25% P", "family": "dipole layers between amorphous silica and largely crystalline hafnia", "design": {"dopant": "Al", "codopant": "P", "share": 25}, "added_cations_1e14_per_cm2": {"Al": 5.44, "P": 1.81}, "method": "Learned potentials made this structure. NEP89 quenched the two films, and PET-MAD relaxed them, and then, with every mass set to 25 u, melted the middle of the stack at 5000 K, held it at 3200 K for 4.5 ps, cooled it to 1400 K in 9 ps and then to 100 K, and relaxed it. r²SCAN at 500 eV (PAW, Γ point, dipole correction) then relaxed it for up to 12 steps, towards 0.12 eV/Å. Atoms tagged 0 stayed where the potentials put them, and those tagged 2 moved as one body. The undoped stacks' and crystalline oxides' values were calculated beforehand in the DFT code, with the same PAW files. A threshold shift is the vacuum step of a blank, which is the same stack with a layer of HfO₂, less this stack's. In trials with P alone, no chain of bonds joined the silica to the hafnia in 3 of 16 cells. The shift of such a cell is that of two separate faces with the oxide between them, and not of a bonded gate stack.", "check_against_measurements": "This method missed its check: for six elements, differences between mean shifts were 0.32 V off, where 0.25 was allowed and predicting no change gives 0.44. That supports a large change's direction, and not its size. The other quantities are unchecked. Measured with Al alone, in other stacks: +40 mV for each 10¹⁴/cm² (Suarez-Segovia et al., IEEE Electron Device Letters), and +0.12 V for 0.56 nm of its oxide (Zheng et al., IEEE Transactions on Electron Devices, 2022). No measured shift was compared for P.", "limits": "There is no silicon channel, gate metal or fixed charge, and the layer was put at the interface by hand. The potentials have no explicit long-range electrostatics. PET-MAD's energies favour large dipoles more than r²SCAN's do, so it probably exaggerates differences between layers. The slab's free faces can set its gap. The melt's height is fixed by an assumed volume for each oxide, which the added thickness mostly repeats.", "note": "This is one small glass. Its step scatters from glass to glass by 0.6 to 1.2 V, depending on the layer, so only the mean of many is a prediction. A state's shares are as the DFT code divides it among the atoms, and another division would give other shares.", "zero_of_the_shifts": "The blank only adds HfO₂ to HfO₂, which should shift nothing, yet its vacuum step lies 0.26 ± 0.05 V from that of the stack with no layer, for an unknown cause. So the zero of these shifts is unsure by about that much, and those from the blank were mostly more negative than the measured ones.", "threshold_shift_of_all_cells_V": {"mean": 0.041, "standard_error": 0.094, "cells": 127, "mean_from_the_stack_with_no_layer": 0.302}, "r2SCAN": {"vacuum_step_hafnia_less_silica_eV": -1.567, "slab_gap_eV": 4.148, "highest_filled_state_shares": {"O": 0.95, "Si": 0.0, "Hf": 0.05, "Al": 0.0, "P": 0.0}, "lowest_empty_state_shares": {"O": 0.39, "Si": 0.0, "Hf": 0.6, "Al": 0.01, "P": 0.0}, "threshold_shift_V": 0.048, "largest_force_left_eV_per_angstrom": 0.111, "dopants": {"Al": {"effective_coordination_number": 4.21, "oxygen_bond_angstrom": 1.8, "share_of_its_oxygens_on_Si": 0.23, "share_of_its_oxygens_on_Hf": 0.59}, "P": {"effective_coordination_number": 3.96, "oxygen_bond_angstrom": 1.539, "share_of_its_oxygens_on_Si": 0.12, "share_of_its_oxygens_on_Hf": 0.38}}, "Si_O_Si_bridges": 44, "oxygens_on_one_Si": 8, "O_O_bonds": 0}, "structure_from_the_learned_potentials": {"cell_angstrom": [10.5, 10.5, 29.0], "elements": "O Si O Si O O O Si O O Si Si O O Si Si O Si O Si O O O O O O Si O O Si Si O Si O O O O O O O O O Si O Si Si Si Si O O O O O O O O Si Si O O O O Si Si O O Si O O O O Si O O Hf O Hf O O O O O O O Hf Hf O Hf O O O O O O O O O O O Hf O Hf O O O Hf Hf O Hf O Hf O O O O Hf O O O O O Hf Hf Hf O Hf O Hf O O O O O Hf Hf O Hf Hf Hf O Hf O Hf O O O Al Al O O O O O O O Al Al O Al O O Al O O P P", "tags": "1001101011100111000101100011100111001000000110010111100010001011001111101211211111111112221221112222222121112221222121212221111122212112222111221111111111111111111111", "positions_angstrom": [[5.56, 1.055, 13.204], [8.084, 5.656, 6.668], [2.458, 1.23, 7.864], [9.823, 5.037, 12.426], [3.922, 5.705, 9.856], [4.621, 7.228, 5.573], [2.592, 3.171, 9.844], [8.967, 0.831, 7.252], [3.381, 7.112, 12.495], [5.251, 8.102, 10.438], [3.408, 4.339, 10.63], [7.81, 8.662, 6.869], [7.625, 8.585, 8.502], [8.134, 6.878, 10.574], [1.993, 6.374, 12.036], [6.422, 9.016, 9.653], [8.011, 5.58, 8.296], [2.859, 3.557, 5.835], [8.404, 7.239, 6.341], [8.626, 8.201, 14.77], [5.014, 1.647, 7.31], [8.782, 8.684, 13.204], [9.832, 7.227, 15.17], [6.356, 9.006, 6.237], [0.539, 3.223, 8.032], [4.599, 8.04, 8.036], [6.157, 3.346, 10.899], [6.843, 4.774, 10.604], [8.468, 9.343, 16.01], [5.016, 5.669, 5.987], [3.93, 6.607, 8.462], [7.23, 9.539, 10.955], [1.216, 7.398, 9.254], [2.375, 4.85, 11.732], [9.648, 1.973, 6.303], [4.716, 5.544, 7.564], [1.085, 0.799, 10.594], [10.43, 6.488, 9.02], [6.643, 5.344, 5.903], [5.637, 10.237, 8.826], [2.336, 6.854, 8.22], [2.965, 3.714, 7.446], [6.07, 1.26, 8.457], [5.955, 6.527, 12.336], [4.867, 7.691, 12.036], [10.417, 3.417, 6.513], [4.815, 8.59, 6.507], [8.503, 9.677, 11.959], [9.85, 0.458, 8.546], [9.75, 9.606, 10.94], [9.668, 4.83, 10.769], [2.996, 0.091, 12.0], [1.636, 7.285, 10.778], [3.967, 4.629, 5.24], [7.546, 1.38, 7.81], [0.984, 8.976, 9.112], [7.042, 1.564, 13.088], [3.644, 0.997, 6.722], [3.87, 9.921, 6.292], [9.304, 4.615, 6.283], [4.645, 3.626, 11.361], [1.226, 3.705, 5.531], [9.034, 5.887, 9.602], [7.273, 5.965, 11.644], [8.76, 9.914, 6.464], [3.258, 1.998, 5.475], [0.141, 10.202, 9.747], [5.107, 8.932, 12.99], [6.076, 2.309, 9.671], [8.328, 5.587, 12.828], [9.944, 3.718, 13.425], [2.073, 2.758, 8.398], [4.93, 2.595, 20.032], [3.221, 9.151, 21.938], [8.364, 3.731, 18.407], [6.795, 8.572, 17.888], [1.468, 8.037, 22.224], [1.56, 7.937, 20.093], [1.566, 0.039, 19.985], [4.804, 0.116, 19.522], [2.347, 2.461, 15.367], [1.599, 5.418, 19.374], [5.088, 3.048, 16.309], [7.541, 2.147, 14.549], [3.136, 1.362, 19.596], [1.192, 3.214, 16.943], [0.749, 0.533, 13.204], [10.219, 0.124, 23.327], [8.468, 4.222, 23.753], [4.967, 4.221, 23.76], [4.616, 7.74, 16.026], [8.47, 1.416, 23.702], [1.471, 9.476, 23.751], [2.784, 0.303, 17.683], [6.716, 4.989, 18.832], [3.102, 2.836, 18.017], [10.218, 9.152, 21.938], [8.468, 9.474, 23.753], [4.968, 6.664, 23.703], [3.22, 5.371, 23.329], [10.216, 1.374, 21.742], [3.221, 0.121, 23.33], [1.466, 6.666, 23.696], [8.512, 2.587, 20.119], [1.465, 1.417, 23.699], [10.265, 1.268, 19.64], [10.456, 6.535, 19.637], [0.62, 4.944, 16.471], [6.719, 0.122, 23.329], [3.221, 3.902, 21.938], [8.467, 2.786, 22.227], [8.237, 0.093, 19.364], [6.715, 3.903, 21.939], [3.22, 1.375, 21.747], [4.969, 9.473, 23.756], [3.832, 1.306, 16.204], [6.713, 6.625, 21.747], [1.964, 2.372, 12.473], [6.716, 9.153, 21.937], [1.409, 2.483, 20.141], [10.218, 6.624, 21.743], [8.467, 8.037, 22.227], [6.717, 5.371, 23.331], [1.577, 9.313, 18.456], [4.561, 5.091, 19.929], [8.705, 8.987, 18.226], [5.039, 7.569, 20.146], [6.263, 8.986, 16.092], [1.472, 4.224, 23.753], [3.22, 6.625, 21.745], [4.972, 1.416, 23.705], [3.568, 0.033, 14.815], [8.47, 6.663, 23.697], [4.966, 3.836, 18.313], [3.199, 6.526, 19.647], [10.22, 3.9, 21.938], [4.969, 8.035, 22.228], [1.47, 2.786, 22.225], [10.22, 5.372, 23.326], [10.165, 2.6, 18.112], [6.476, 1.033, 19.698], [9.326, 5.342, 18.68], [4.968, 2.785, 22.23], [6.717, 1.377, 21.745], [0.548, 6.094, 12.793], [5.915, 0.557, 16.242], [6.676, 2.242, 16.215], [0.496, 6.671, 16.288], [7.107, 7.654, 14.893], [3.115, 7.915, 18.017], [2.229, 6.998, 15.91], [3.899, 5.723, 17.457], [0.152, 7.686, 17.811], [10.37, 10.286, 18.126], [8.078, 3.524, 16.387], [9.008, 3.158, 14.892], [4.269, 10.405, 13.236], [7.091, 2.813, 12.082], [6.053, 6.12, 20.061], [8.814, 7.889, 19.941], [10.444, 2.33, 15.447], [1.08, 2.159, 14.071], [8.264, 0.615, 12.646], [6.641, 2.371, 18.137], [1.709, 0.912, 12.042], [3.5, 7.051, 16.75]]}, "structure_after_r2SCAN": {"cell_angstrom": [10.5, 10.5, 29.0], "elements": "O Si O Si O O O Si O O Si Si O O Si Si O Si O Si O O O O O O Si O O Si Si O Si O O O O O O O O O Si O Si Si Si Si O O O O O O O O Si Si O O O O Si Si O O Si O O O O Si O O Hf O Hf O O O O O O O Hf Hf O Hf O O O O O O O O O O O Hf O Hf O O O Hf Hf O Hf O Hf O O O O Hf O O O O O Hf Hf Hf O Hf O Hf O O O O O Hf Hf O Hf Hf Hf O Hf O Hf O O O Al Al O O O O O O O Al Al O Al O O Al O O P P", "tags": "1001101011100111000101100011100111001000000110010111100010001011001111101211211111111112221221112222222121112221222121212221111122212112222111221111111111111111111111", "positions_angstrom": [[5.58, 1.109, 12.952], [8.084, 5.656, 6.668], [2.458, 1.23, 7.864], [9.869, 5.034, 12.341], [3.934, 5.715, 9.858], [4.621, 7.228, 5.573], [2.597, 3.206, 9.833], [8.967, 0.831, 7.252], [3.416, 7.146, 12.496], [5.285, 8.106, 10.447], [3.43, 4.349, 10.635], [7.81, 8.662, 6.869], [7.625, 8.585, 8.502], [8.178, 6.89, 10.586], [2.034, 6.398, 12.032], [6.422, 9.023, 9.628], [8.011, 5.58, 8.296], [2.859, 3.557, 5.835], [8.404, 7.239, 6.341], [8.479, 8.195, 14.621], [5.014, 1.647, 7.31], [8.647, 8.611, 13.05], [9.665, 7.215, 15.003], [6.356, 9.006, 6.237], [0.539, 3.223, 8.032], [4.599, 8.04, 8.036], [6.173, 3.388, 10.836], [6.815, 4.84, 10.571], [8.351, 9.436, 15.753], [5.016, 5.669, 5.987], [3.93, 6.607, 8.462], [7.228, 9.633, 10.882], [1.218, 7.402, 9.247], [2.432, 4.872, 11.767], [9.648, 1.973, 6.303], [4.716, 5.544, 7.564], [1.074, 0.848, 10.5], [10.43, 6.488, 9.02], [6.643, 5.344, 5.903], [5.637, 10.237, 8.826], [2.336, 6.854, 8.22], [2.965, 3.714, 7.446], [6.07, 1.26, 8.457], [6.011, 6.574, 12.362], [4.907, 7.716, 12.05], [10.417, 3.417, 6.513], [4.815, 8.59, 6.507], [8.497, 9.691, 11.878], [9.85, 0.458, 8.546], [9.774, 9.603, 10.913], [9.677, 4.807, 10.709], [2.976, 0.105, 11.855], [1.672, 7.284, 10.762], [3.967, 4.629, 5.24], [7.546, 1.38, 7.81], [0.984, 8.976, 9.112], [7.077, 1.586, 12.933], [3.644, 0.997, 6.722], [3.87, 9.921, 6.292], [9.304, 4.615, 6.283], [4.676, 3.636, 11.36], [1.226, 3.705, 5.531], [9.035, 5.892, 9.584], [7.298, 5.979, 11.64], [8.76, 9.914, 6.464], [3.258, 1.998, 5.475], [0.15, 10.209, 9.721], [5.124, 8.996, 12.976], [6.042, 2.359, 9.616], [8.36, 5.507, 12.794], [10.049, 3.671, 13.286], [2.073, 2.758, 8.398], [4.817, 2.792, 19.744], [3.084, 9.345, 21.635], [8.26, 3.939, 18.13], [6.616, 8.816, 17.631], [1.332, 8.231, 21.921], [1.435, 8.137, 19.796], [1.427, 0.23, 19.686], [4.675, 0.319, 19.223], [2.257, 2.658, 15.122], [1.476, 5.611, 19.094], [5.005, 3.244, 16.028], [7.505, 2.223, 14.385], [3.008, 1.55, 19.309], [1.109, 3.331, 16.74], [0.728, 0.618, 13.085], [10.083, 0.318, 23.024], [8.331, 4.415, 23.45], [4.83, 4.415, 23.457], [4.457, 7.928, 15.73], [8.334, 1.61, 23.399], [1.334, 9.669, 23.448], [2.63, 0.518, 17.386], [6.609, 5.204, 18.546], [3.029, 3.017, 17.742], [10.082, 9.345, 21.634], [8.331, 9.667, 23.45], [4.832, 6.858, 23.4], [3.084, 5.565, 23.026], [10.079, 1.568, 21.439], [3.084, 0.314, 23.026], [1.329, 6.859, 23.393], [8.364, 2.784, 19.835], [1.328, 1.611, 23.396], [10.11, 1.438, 19.35], [10.34, 6.728, 19.342], [0.538, 5.04, 16.23], [6.582, 0.316, 23.026], [3.085, 4.095, 21.635], [8.33, 2.98, 21.924], [8.109, 0.283, 19.096], [6.578, 4.096, 21.636], [3.084, 1.568, 21.444], [4.833, 9.666, 23.453], [3.741, 1.518, 15.941], [6.577, 6.819, 21.444], [2.001, 2.413, 12.328], [6.58, 9.347, 21.634], [1.28, 2.678, 19.828], [10.082, 6.818, 21.44], [8.331, 8.231, 21.924], [6.581, 5.564, 23.028], [1.433, 9.518, 18.153], [4.444, 5.295, 19.637], [8.544, 9.171, 17.954], [4.901, 7.777, 19.837], [6.114, 9.143, 15.815], [1.335, 4.417, 23.45], [3.083, 6.818, 21.442], [4.836, 1.609, 23.402], [3.526, 0.192, 14.598], [8.333, 6.856, 23.394], [4.871, 4.043, 18.033], [3.073, 6.726, 19.347], [10.083, 4.093, 21.634], [4.832, 8.228, 21.925], [1.334, 2.98, 21.922], [10.083, 5.565, 23.023], [10.018, 2.782, 17.864], [6.348, 1.232, 19.402], [9.219, 5.561, 18.344], [4.831, 2.978, 21.926], [6.581, 1.57, 21.442], [0.56, 6.104, 12.743], [5.822, 0.738, 16.002], [6.578, 2.417, 15.975], [0.392, 6.762, 16.075], [6.97, 7.664, 14.805], [2.952, 8.102, 17.698], [2.092, 7.116, 15.61], [3.788, 5.919, 17.176], [0.047, 7.857, 17.531], [10.217, 10.46, 17.84], [7.998, 3.715, 16.126], [8.974, 3.211, 14.739], [4.271, 10.487, 13.058], [7.21, 2.815, 11.911], [5.923, 6.336, 19.752], [8.668, 8.066, 19.649], [10.376, 2.35, 15.312], [0.97, 2.326, 13.858], [8.309, 0.606, 12.623], [6.539, 2.579, 17.858], [1.711, 0.959, 11.941], [3.355, 7.221, 16.452]]}, "run_times": ["melt and quench of 2 cells with the learned potential PET-MAD, 64 runs (166 atoms): 2,057 to 5,194 s each on 4 vCPUs (AMD EPYC, Intel Xeon).", "r²SCAN relaxation, 127 runs (166 atoms): 99 to 726 s each on 16 vCPUs (AMD EPYC, Intel Xeon).", "HSE06 single point, 4 runs (166 atoms): 439 to 823 s each on 16 vCPUs (AMD EPYC, Intel Xeon)."]}